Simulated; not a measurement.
{"material": "LaGa₂ on 6H-SiC(000-1)", "family": "contacts to silicon carbide", "design": {"semiconductor": "6H-SiC", "face": "(000-1)", "contact": "LaGa2"}, "name": "LaGa₂ on 6H-SiC(000-1)", "semiconductor": "6H-SiC", "semiconductor_face": "(000-1)", "contact": "LaGa2", "contact_structure": "relaxed from COD 8101139", "contact_space_group": "P6/mmm", "spin": "none, so any magnetic order is left out", "terminating_element": null, "segregated_element": null, "method": "Periodic cells of alternating semiconductor and contact, each with two interfaces and its own orientation of the contact, which takes the strain. The learned potential PET-MAD chose each cell's endings and arrangement. Our DFT code then relaxed all but the semiconductor's middle in r²SCAN (PAW, 480 eV). A barrier joins r²SCAN's Fermi level to the bulk's HSE06 band edges through the electrostatic potential in that middle, with spin–orbit coupling in the valence edge. It is the named face's, and the interface energy is the mean of that face's and the opposite one's. The interface energy is against the bulk semiconductor and the strained contact, whose strain energy is the learned potential's, at the chemical potentials given, which are in the middle of any range that is left free, and against the pure element for any added atoms. That with no reservoir has each cell at the potentials that favour it least, of those that the two crystals allow. A relaxation has settled once its forces are under 0.12 eV/Å and the next step promises under 0.03 eV, or once they are under 0.35 eV/Å and two steps have gained under 0.03 eV.", "check_against_measurements": {"summary": "This method failed its comparison with measurements on such contacts. Against 8 published barriers of cleanly laid or reacted contacts on bare 6H-SiC, it was 0.39 eV off (root mean square), and 0.18 eV too high on average. Seven more, on oxygen-covered 3C-SiC, were 0.71 eV too low. Over all 15, the difference between two contacts was 0.51 eV off, which is worse than the 0.41 eV of predicting none, and had the right sign in only 12 of 23 pairs that differ by 0.2 eV or more. Most compounds, and interface energies, are unchecked. The calculated gaps are 0.11 to 0.14 eV under the measured ones in Hara's thesis (Kyoto University). So these values are this method's, and aren't known to be a real contact's.", "properties": {}}, "notes": ["on this polar face the barrier is rough, as the potential's slope in the semiconductor's middle is followed in a straight line to the face", "every interface is clean and at 0 K; the search lets the outer 3 to 4 Å of each crystal mix, which for a reactive metal can take up most or all of the contact, as that may be only 11 Å thick", "the search is short and can miss the lowest arrangement, and the barriers have no image lowering or band bending", "the k-mesh is shifted to leave out the zone's centre, so states at a band's very edge aren't sampled; a negative barrier means that the Fermi level lies in the band, and its size is rough", "VASP supplied the band edges' small steps from the k-mesh to the true extrema, and the spin–orbit shift", "the search could add or remove outer atoms, so the element that meets the contact needn't be the one that usually ends this face"], "electron_barrier_eV": 2.03, "hole_barrier_eV": 0.88, "hse06_band_gap_eV": 2.91, "interface_energy_J_per_m2": 1.85, "interface_energy_with_no_reservoir_J_per_m2": 2.35, "values_are": "means over the cells", "cells_without_a_result": 0, "barrier_standard_error_eV": 0.19, "barrier_standard_error_is": "from the 0.27 eV by which such a contact's cells usually scatter", "chemical_potentials_against_the_elements_eV": {"Si": -0.36, "C": -0.36, "La": -1.23, "Ga": -0.62}, "cells": [{"contact_face": "(0001)", "contact_strains_percent": [-5.3, -5.3], "area_angstrom2": 57.4, "formula": "C63Ga24La16Si63", "electron_barrier_eV": 2.0, "hole_barrier_eV": 0.91, "interface_energy_J_per_m2": 1.78, "rough_electron_barrier_at_the_opposite_face_eV": 1.32, "k_mesh": [4, 4, 1], "largest_force_eV_per_angstrom": 0.112, "relaxation_settled": true, "thickest_mixed_layer_angstrom": 0.0, "contact_atoms": 40, "contact_atoms_over_3.6_angstrom_from_the_semiconductors": 32, "structure_from_the_learned_potential": {"lattice_angstrom": [[6.153, 5.329, 0.0], [-7.692, 2.664, 0.0], [0.768, 1.327, 39.414]], "species": ["Ga", "Ga", "Ga", "Ga", "Ga", "Ga", "Ga", "Ga", "La", "La", "La", "La", "Si", "Si", "Si", "Si", "Si", "Si", "Si", "C", "C", "C", "C", "C", "C", "C", "Si", "Si", "Si", "Si", "Si", "Si", "Si", "C", "C", "C", "C", "C", "C", "C", "Si", "Si", "Si", "Si", "Si", "Si", "Si", "C", "C", "C", "C", "C", "C", "C", "Si", "Si", "Si", "Si", "Si", "Si", "Si", "C", "C", "C", "C", "C", "C", "C", "Si", "Si", "Si", "Si", "Si", "Si", "Si", "C", "C", "C", "C", "C", "C", "C", "Si", "Si", "Si", "Si", "Si", "Si", "Si", "C", "C", "C", "C", "C", "C", "C", "Si", "Si", "Si", "Si", "Si", "Si", "Si", "C", "C", "C", "C", "C", "C", "C", "Si", "Si", "Si", "Si", "Si", "Si", "Si", "C", "C", "C", "C", "C", "C", "C", "Si", "Si", "Si", "Si", "Si", "Si", "Si", "C", "C", "C", "C", "C", "C", "C", "La", "La", "La", "La", "Ga", "Ga", "Ga", "Ga", "Ga", "Ga", "Ga", "Ga", "La", "La", "La", "La", "Ga", "Ga", "Ga", "Ga", "Ga", "Ga", "Ga", "Ga", "La", "La", "La", "La"], "cartesian_positions_angstrom": [[-1.543, 4.458, -15.45], [-0.756, 0.444, -15.392], [-4.612, 1.815, -15.389], [2.279, 3.12, -15.388], [-3.107, 6.214, -15.188], [0.76, 4.934, -15.188], [-2.281, 2.224, -15.19], [-6.156, 3.569, -15.071], [3.073, 5.351, -13.097], [-0.982, 6.645, -13.006], [-3.706, 3.862, -13.014], [0.063, 2.881, -13.007], [-1.538, 4.444, -10.488], [4.606, 4.424, -10.428], [1.529, 4.458, -10.425], [-3.057, 1.786, -10.423], [-0.002, 1.669, -10.327], [-4.706, 4.498, -10.325], [0.095, 7.159, -10.32], [-0.012, 3.515, -9.84], [-3.104, 3.59, -9.835], [-1.499, 6.23, -9.838], [-1.562, 0.859, -9.735], [1.579, 6.217, -9.735], [3.06, 3.591, -9.733], [-6.153, 3.556, -9.647], [-0.005, 3.542, -7.908], [-3.084, 3.566, -7.904], [-1.525, 6.222, -7.905], [-1.549, 0.877, -7.857], [1.556, 6.217, -7.857], [3.071, 3.57, -7.856], [-6.153, 3.555, -7.801], [-1.544, 2.669, -7.276], [0.002, 5.324, -7.278], [-3.07, 5.336, -7.276], [1.532, 2.678, -7.241], [-4.6, 2.667, -7.241], [-1.545, 7.984, -7.241], [3.077, 5.331, -7.222], [-4.606, 2.665, -5.346], [-3.072, 5.33, -5.362], [-1.538, 2.668, -5.363], [-0.001, 5.328, -5.363], [-0.002, -0.006, -5.346], [1.535, 2.672, -5.346], [3.078, 5.33, -5.338], [-6.152, 3.554, -4.724], [3.08, 3.551, -4.721], [-3.072, 3.556, -4.725], [-1.537, 6.213, -4.725], [-1.536, 0.892, -4.721], [-0.003, 3.556, -4.725], [1.536, 6.216, -4.721], [-6.153, 3.553, -2.831], [3.077, 3.553, -2.831], [-3.077, 3.553, -2.831], [-1.538, 6.217, -2.831], [-1.538, 0.888, -2.831], [0.0, 3.553, -2.831], [1.538, 6.217, -2.831], [0.0, 1.776, -2.204], [1.538, 4.441, -2.204], [-4.615, 4.441, -2.204], [4.615, 4.441, -2.204], [-3.077, 1.776, -2.204], [-1.538, 4.441, -2.204], [0.0, 7.105, -2.204], [0.0, 1.776, -0.317], [1.538, 4.441, -0.317], [-4.615, 4.441, -0.317], [4.615, 4.441, -0.317], [-3.077, 1.776, -0.317], [-1.538, 4.441, -0.317], [0.0, 7.105, -0.317], [-4.615, 2.664, 0.307], [-3.077, 5.329, 0.307], [-1.538, 2.664, 0.307], [0.0, 5.329, 0.307], [0.0, 0.0, 0.307], [1.538, 2.664, 0.307], [3.077, 5.329, 0.307], [-4.615, 2.664, 2.2], [-3.077, 5.329, 2.2], [-1.538, 2.664, 2.2], [0.0, 5.329, 2.2], [0.0, 0.0, 2.2], [1.538, 2.664, 2.2], [3.077, 5.329, 2.2], [0.0, 1.776, 2.831], [1.538, 4.441, 2.831], [-4.615, 4.441, 2.831], [4.615, 4.441, 2.831], [-3.077, 1.776, 2.831], [-1.538, 4.441, 2.831], [0.0, 7.105, 2.831], [-0.0, 1.774, 4.732], [1.538, 4.44, 4.726], [-4.617, 4.439, 4.725], [4.617, 4.44, 4.725], [-3.078, 1.773, 4.726], [-1.538, 4.436, 4.725], [0.002, 7.103, 4.726], [-6.151, 3.548, 5.35], [3.078, 3.553, 5.343], [-3.08, 3.55, 5.343], [-1.536, 6.212, 5.343], [-1.542, 0.884, 5.349], [0.0, 3.553, 5.35], [1.538, 6.214, 5.352], [3.071, 3.556, 7.24], [-1.531, 6.215, 7.24], [-3.08, 3.542, 7.24], [1.538, 6.214, 7.257], [0.001, 3.556, 7.255], [-6.148, 3.544, 7.255], [-1.546, 0.882, 7.254], [6.152, 5.319, 7.837], [1.544, 2.663, 7.837], [-3.077, 5.325, 7.835], [-1.544, 2.664, 7.837], [3.065, 5.322, 7.874], [0.001, 5.337, 7.873], [-4.607, 2.654, 7.874], [-3.077, 5.325, 9.727], [6.127, 5.324, 9.753], [1.551, 2.638, 9.753], [-1.526, 2.683, 9.753], [-0.018, 5.35, 9.806], [3.064, 5.296, 9.807], [-4.586, 2.665, 9.807], [-6.162, 3.551, 10.319], [-1.534, 0.889, 10.319], [0.002, 3.541, 10.318], [3.068, 3.53, 10.424], [-3.057, 3.55, 10.423], [-1.55, 6.23, 10.425], [1.538, 6.214, 10.499], [0.972, 4.029, 12.482], [-2.447, 1.498, 12.481], [-6.235, 2.469, 12.485], [-3.084, 5.334, 12.558], [5.36, 4.899, 14.685], [-1.525, 3.559, 14.681], [2.296, 2.197, 14.683], [1.53, 6.216, 14.824], [-0.008, 1.776, 14.9], [-3.848, 3.115, 14.978], [3.073, 4.432, 14.981], [-0.787, 5.773, 14.981], [-3.078, 5.333, 17.141], [0.766, 3.993, 17.144], [-6.162, 2.675, 17.145], [-2.302, 1.34, 17.146], [-1.544, 3.558, 19.493], [2.303, 2.225, 19.486], [1.531, 6.221, 19.491], [5.378, 4.887, 19.493], [-0.775, 5.778, 19.468], [3.07, 4.447, 19.468], [-3.852, 3.112, 19.468], [-0.007, 1.78, 19.477], [-3.086, 5.34, 21.796], [0.771, 4.002, 21.797], [-6.15, 2.682, 21.796], [-2.309, 1.343, 21.796]]}, "structure_relaxed_in_r2scan": {"lattice_angstrom": [[6.153, 5.329, 0.0], [-7.692, 2.664, 0.0], [0.737, 1.302, 39.542]], "species": ["Ga", "Ga", "Ga", "Ga", "Ga", "Ga", "Ga", "Ga", "La", "La", "La", "La", "Si", "Si", "Si", "Si", "Si", "Si", "Si", "C", "C", "C", "C", "C", "C", "C", "Si", "Si", "Si", "Si", "Si", "Si", "Si", "C", "C", "C", "C", "C", "C", "C", "Si", "Si", "Si", "Si", "Si", "Si", "Si", "C", "C", "C", "C", "C", "C", "C", "Si", "Si", "Si", "Si", "Si", "Si", "Si", "C", "C", "C", "C", "C", "C", "C", "Si", "Si", "Si", "Si", "Si", "Si", "Si", "C", "C", "C", "C", "C", "C", "C", "Si", "Si", "Si", "Si", "Si", "Si", "Si", "C", "C", "C", "C", "C", "C", "C", "Si", "Si", "Si", "Si", "Si", "Si", "Si", "C", "C", "C", "C", "C", "C", "C", "Si", "Si", "Si", "Si", "Si", "Si", "Si", "C", "C", "C", "C", "C", "C", "C", "Si", "Si", "Si", "Si", "Si", "Si", "Si", "C", "C", "C", "C", "C", "C", "C", "La", "La", "La", "La", "Ga", "Ga", "Ga", "Ga", "Ga", "Ga", "Ga", "Ga", "La", "La", "La", "La", "Ga", "Ga", "Ga", "Ga", "Ga", "Ga", "Ga", "Ga", "La", "La", "La", "La"], "cartesian_positions_angstrom": [[-1.516, 4.471, -15.507], [-0.718, 0.455, -15.472], [-4.577, 1.83, -15.458], [2.298, 3.127, -15.478], [-3.1, 6.231, -15.287], [0.781, 4.95, -15.268], [-2.251, 2.227, -15.264], [-6.129, 3.576, -15.12], [3.09, 5.346, -12.984], [-1.044, 6.662, -12.924], [-3.633, 3.799, -12.921], [0.141, 2.948, -12.914], [-1.532, 4.445, -10.499], [4.616, 4.398, -10.416], [1.513, 4.467, -10.421], [-3.041, 1.797, -10.421], [-0.016, 1.604, -10.356], [-4.759, 4.532, -10.361], [0.156, 7.177, -10.342], [-0.014, 3.487, -9.861], [-3.12, 3.607, -9.859], [-1.468, 6.233, -9.851], [-1.571, 0.84, -9.715], [1.598, 6.216, -9.709], [3.054, 3.598, -9.716], [-6.155, 3.553, -9.628], [-0.003, 3.529, -7.918], [-3.092, 3.569, -7.918], [-1.516, 6.228, -7.912], [-1.557, 0.87, -7.845], [1.562, 6.21, -7.842], [3.07, 3.576, -7.846], [-6.153, 3.55, -7.797], [-1.55, 2.668, -7.282], [0.002, 5.314, -7.282], [-3.066, 5.339, -7.284], [1.532, 2.673, -7.235], [-4.6, 2.664, -7.233], [-1.546, 7.985, -7.229], [3.077, 5.329, -7.197], [-4.605, 2.666, -5.344], [-3.072, 5.327, -5.367], [-1.541, 2.667, -5.365], [-0.002, 5.324, -5.365], [-0.002, -0.01, -5.341], [1.532, 2.674, -5.345], [3.076, 5.327, -5.328], [-6.152, 3.555, -4.725], [3.081, 3.547, -4.719], [-3.071, 3.556, -4.725], [-1.539, 6.21, -4.725], [-1.537, 0.89, -4.72], [-0.006, 3.555, -4.725], [1.534, 6.217, -4.72], [-6.153, 3.553, -2.831], [3.077, 3.553, -2.831], [-3.077, 3.553, -2.831], [-1.538, 6.217, -2.831], [-1.538, 0.888, -2.831], [0.0, 3.553, -2.831], [1.538, 6.217, -2.831], [0.0, 1.776, -2.204], [1.538, 4.441, -2.204], [-4.615, 4.441, -2.204], [4.615, 4.441, -2.204], [-3.077, 1.776, -2.204], [-1.538, 4.441, -2.204], [0.0, 7.105, -2.204], [0.0, 1.776, -0.317], [1.538, 4.441, -0.317], [-4.615, 4.441, -0.317], [4.615, 4.441, -0.317], [-3.077, 1.776, -0.317], [-1.538, 4.441, -0.317], [0.0, 7.105, -0.317], [-4.615, 2.664, 0.307], [-3.077, 5.329, 0.307], [-1.538, 2.664, 0.307], [0.0, 5.329, 0.307], [0.0, 0.0, 0.307], [1.538, 2.664, 0.307], [3.077, 5.329, 0.307], [-4.615, 2.664, 2.2], [-3.077, 5.329, 2.2], [-1.538, 2.664, 2.2], [0.0, 5.329, 2.2], [0.0, 0.0, 2.2], [1.538, 2.664, 2.2], [3.077, 5.329, 2.2], [0.0, 1.776, 2.831], [1.538, 4.441, 2.831], [-4.615, 4.441, 2.831], [4.615, 4.441, 2.831], [-3.077, 1.776, 2.831], [-1.538, 4.441, 2.831], [0.0, 7.105, 2.831], [-0.001, 1.779, 4.727], [1.54, 4.442, 4.722], [-4.614, 4.44, 4.72], [4.616, 4.44, 4.72], [-3.079, 1.774, 4.723], [-1.538, 4.443, 4.72], [0.003, 7.108, 4.722], [-6.151, 3.554, 5.35], [3.08, 3.553, 5.344], [-3.077, 3.553, 5.343], [-1.535, 6.217, 5.346], [-1.541, 0.886, 5.349], [-0.001, 3.559, 5.351], [1.536, 6.216, 5.353], [3.074, 3.558, 7.231], [-1.531, 6.222, 7.233], [-3.078, 3.544, 7.23], [1.538, 6.22, 7.249], [-0.0, 3.563, 7.248], [-6.143, 3.552, 7.246], [-1.549, 0.881, 7.246], [6.159, 5.325, 7.837], [1.545, 2.675, 7.838], [-3.074, 5.326, 7.845], [-1.547, 2.662, 7.837], [3.06, 5.323, 7.88], [0.003, 5.345, 7.877], [-4.603, 2.658, 7.88], [-3.076, 5.327, 9.722], [6.125, 5.334, 9.736], [1.548, 2.638, 9.736], [-1.519, 2.686, 9.737], [-0.028, 5.347, 9.797], [3.072, 5.292, 9.797], [-4.586, 2.679, 9.797], [-6.158, 3.568, 10.334], [-1.524, 0.884, 10.335], [-0.01, 3.542, 10.331], [3.067, 3.532, 10.453], [-3.055, 3.554, 10.452], [-1.551, 6.234, 10.453], [1.538, 6.216, 10.542], [1.094, 4.043, 12.39], [-2.553, 1.593, 12.373], [-6.28, 2.335, 12.38], [-3.088, 5.338, 12.53], [5.349, 4.907, 14.756], [-1.527, 3.558, 14.746], [2.294, 2.183, 14.748], [1.522, 6.21, 14.901], [0.0, 1.781, 14.922], [-3.835, 3.11, 15.034], [3.077, 4.423, 15.027], [-0.788, 5.776, 15.018], [-3.09, 5.333, 17.227], [0.754, 3.983, 17.212], [-6.17, 2.665, 17.208], [-2.312, 1.326, 17.204], [-1.558, 3.552, 19.624], [2.291, 2.216, 19.595], [1.517, 6.21, 19.602], [5.365, 4.878, 19.649], [-0.781, 5.772, 19.454], [3.066, 4.44, 19.443], [-3.856, 3.101, 19.452], [-0.012, 1.773, 19.473], [-3.097, 5.328, 21.88], [0.746, 3.989, 21.873], [-6.157, 2.662, 21.873], [-2.322, 1.33, 21.86]]}}, {"contact_face": "(10-10)", "contact_strains_percent": [2.8, -7.0], "area_angstrom2": 73.8, "formula": "C81Ga28La16Si82", "electron_barrier_eV": 2.06, "hole_barrier_eV": 0.85, "interface_energy_J_per_m2": 1.92, "rough_electron_barrier_at_the_opposite_face_eV": 0.87, "k_mesh": [4, 4, 1], "largest_force_eV_per_angstrom": 0.092, "relaxation_settled": true, "thickest_mixed_layer_angstrom": 0.0, "contact_atoms": 44, "contact_atoms_over_3.6_angstrom_from_the_semiconductors": 30, "structure_from_the_learned_potential": {"lattice_angstrom": [[9.23, 0.0, 0.0], [4.615, 7.993, 0.0], [2.666, 3.3, 37.597]], "species": ["Ga", "Ga", "Ga", "Ga", "La", "La", "La", "La", "Ga", "Ga", "Ga", "Ga", "Si", "Si", "Si", "Si", "Si", "Si", "Si", "Si", "Si", "C", "C", "C", "C", "C", "C", "C", "C", "C", "Si", "Si", "Si", "Si", "Si", "Si", "Si", "Si", "Si", "C", "C", "C", "C", "C", "C", "C", "C", "C", "Si", "Si", "Si", "Si", "Si", "Si", "Si", "Si", "Si", "C", "C", "C", "C", "C", "C", "C", "C", "C", "Si", "Si", "Si", "Si", "Si", "Si", "Si", "Si", "Si", "C", "C", "C", "C", "C", "C", "C", "C", "C", "Si", "Si", "Si", "Si", "Si", "Si", "Si", "Si", "Si", "C", "C", "C", "C", "C", "C", "C", "C", "C", "Si", "Si", "Si", "Si", "Si", "Si", "Si", "Si", "Si", "C", "C", "C", "C", "C", "C", "C", "C", "C", "Si", "Si", "Si", "Si", "Si", "Si", "Si", "Si", "Si", "C", "C", "C", "C", "C", "C", "C", "C", "C", "Si", "Si", "Si", "Si", "Si", "Si", "Si", "Si", "Si", "C", "C", "C", "C", "C", "C", "C", "C", "C", "Si", "Si", "Si", "Si", "Si", "Si", "Si", "Si", "Si", "C", "C", "C", "C", "C", "C", "C", "C", "C", "Si", "La", "La", "La", "La", "Ga", "Ga", "Ga", "Ga", "Ga", "Ga", "Ga", "Ga", "La", "La", "La", "La", "Ga", "Ga", "Ga", "Ga", "Ga", "Ga", "Ga", "Ga", "La", "La", "La", "La", "Ga", "Ga", "Ga", "Ga"], "cartesian_positions_angstrom": [[6.383, 7.07, -14.973], [8.712, 3.133, -14.883], [5.166, 1.064, -14.85], [12.223, 5.114, -14.812], [2.247, 2.213, -13.693], [9.195, 6.163, -13.696], [7.901, 0.453, -13.493], [5.886, 3.929, -13.444], [5.923, 7.007, -12.682], [3.635, 5.649, -12.461], [8.892, 3.361, -12.366], [4.783, 0.981, -12.345], [6.135, 1.764, -10.429], [10.715, 4.411, -10.429], [4.55, 4.494, -10.411], [12.318, 7.029, -10.409], [9.248, 1.806, -10.413], [7.726, 4.446, -10.407], [9.248, 7.162, -10.39], [3.131, 1.767, -10.383], [6.165, 7.11, -10.351], [6.136, 3.574, -9.878], [7.7, 0.866, -9.872], [10.754, 6.199, -9.787], [3.052, 3.552, -9.785], [7.721, 6.227, -9.782], [1.557, 0.909, -9.784], [4.629, 6.228, -9.699], [9.218, 3.548, -9.68], [4.636, 0.903, -9.67], [6.145, 3.562, -7.91], [7.694, 0.879, -7.908], [10.763, 6.208, -7.877], [3.064, 3.554, -7.876], [7.705, 6.219, -7.871], [1.545, 0.9, -7.871], [4.619, 6.221, -7.841], [9.227, 3.552, -7.827], [4.622, 0.893, -7.822], [7.673, 2.655, -7.277], [10.783, 7.985, -7.259], [4.614, 2.683, -7.259], [6.165, 5.326, -7.262], [9.232, 0.014, -7.261], [12.301, 5.327, -7.255], [7.688, 7.992, -7.247], [9.232, 5.332, -7.238], [1.541, 2.665, -7.238], [0.0, 0.007, -5.354], [1.542, 2.664, -5.342], [3.075, 5.328, -5.351], [3.075, -0.001, -5.346], [4.617, 2.674, -5.353], [6.159, 5.326, -5.354], [6.162, -0.003, -5.352], [7.683, 2.66, -5.36], [9.232, 5.333, -5.343], [7.692, 0.889, -4.723], [9.226, 3.55, -4.727], [10.77, 6.217, -4.72], [1.539, 0.888, -4.72], [3.078, 3.554, -4.72], [4.617, 6.218, -4.73], [4.618, 0.89, -4.73], [6.154, 3.553, -4.723], [7.692, 6.217, -4.72], [7.692, 0.888, -2.831], [9.23, 3.553, -2.831], [10.768, 6.217, -2.831], [1.538, 0.888, -2.831], [3.077, 3.553, -2.831], [4.615, 6.217, -2.831], [4.615, 0.888, -2.831], [6.153, 3.553, -2.831], [7.692, 6.217, -2.831], [6.153, 1.776, -2.204], [7.692, 4.441, -2.204], [9.23, 7.105, -2.204], [9.23, 1.776, -2.204], [10.768, 4.441, -2.204], [12.307, 7.105, -2.204], [3.077, 1.776, -2.204], [4.615, 4.441, -2.204], [6.153, 7.105, -2.204], [6.153, 1.776, -0.317], [7.692, 4.441, -0.317], [9.23, 7.105, -0.317], [9.23, 1.776, -0.317], [10.768, 4.441, -0.317], [12.307, 7.105, -0.317], [3.077, 1.776, -0.317], [4.615, 4.441, -0.317], [6.153, 7.105, -0.317], [0.0, 0.0, 0.307], [1.538, 2.664, 0.307], [3.077, 5.329, 0.307], [3.077, 0.0, 0.307], [4.615, 2.664, 0.307], [6.153, 5.329, 0.307], [6.153, 0.0, 0.307], [7.692, 2.664, 0.307], [9.23, 5.329, 0.307], [0.0, 0.0, 2.2], [1.538, 2.664, 2.2], [3.077, 5.329, 2.2], [3.077, 0.0, 2.2], [4.615, 2.664, 2.2], [6.153, 5.329, 2.2], [6.153, 0.0, 2.2], [7.692, 2.664, 2.2], [9.23, 5.329, 2.2], [6.153, 1.776, 2.831], [7.692, 4.441, 2.831], [9.23, 7.105, 2.831], [9.23, 1.776, 2.831], [10.768, 4.441, 2.831], [12.307, 7.105, 2.831], [3.077, 1.776, 2.831], [4.615, 4.441, 2.831], [6.153, 7.105, 2.831], [6.158, 1.772, 4.723], [7.693, 4.44, 4.716], [9.232, 7.099, 4.723], [9.226, 1.776, 4.725], [10.766, 4.442, 4.723], [12.307, 7.104, 4.731], [3.074, 1.773, 4.722], [4.616, 4.444, 4.723], [6.152, 7.099, 4.725], [7.695, 0.882, 5.365], [9.227, 3.554, 5.342], [10.771, 6.216, 5.36], [1.531, 0.881, 5.345], [3.077, 3.554, 5.34], [4.611, 6.22, 5.365], [4.617, 0.884, 5.339], [6.156, 3.551, 5.332], [7.694, 6.212, 5.341], [3.079, 3.55, 7.225], [4.616, 0.887, 7.224], [6.161, 3.554, 7.217], [1.521, 0.875, 7.237], [7.704, 6.198, 7.238], [9.222, 3.568, 7.239], [10.757, 6.207, 7.267], [7.702, 0.884, 7.272], [4.619, 6.223, 7.273], [1.535, 2.656, 7.81], [3.071, -0.005, 7.811], [4.621, 2.665, 7.82], [6.154, 5.324, 7.835], [7.69, 2.661, 7.836], [6.143, 0.004, 7.88], [9.236, 5.329, 7.883], [3.078, 5.313, 7.884], [0.006, -0.001, 7.947], [10.698, 2.698, 9.674], [7.689, 7.909, 9.675], [4.679, 2.698, 9.703], [6.154, 5.307, 9.753], [7.675, 2.671, 9.755], [10.811, 7.979, 9.787], [12.316, 5.368, 9.794], [9.242, 5.332, 9.872], [13.808, 7.967, 9.936], [6.166, 3.558, 10.304], [9.226, 3.538, 10.338], [7.681, 6.215, 10.344], [3.069, 3.433, 10.372], [4.509, 0.938, 10.372], [1.605, 0.922, 10.433], [10.794, 6.23, 10.454], [4.641, 6.166, 10.466], [7.665, 0.928, 10.468], [3.036, 1.745, 11.43], [8.908, 2.37, 12.523], [6.508, 6.493, 12.53], [5.696, 0.232, 12.66], [3.121, 4.747, 12.679], [6.128, 3.386, 13.738], [2.826, 1.398, 13.833], [9.583, 5.372, 13.904], [13.052, 7.438, 13.972], [7.702, 4.627, 15.14], [0.87, 0.679, 15.126], [4.308, 2.716, 15.173], [11.199, 6.597, 15.288], [4.941, 5.562, 16.445], [8.41, 7.562, 16.397], [7.25, 1.57, 16.424], [10.7, 3.566, 16.418], [4.376, 2.506, 17.63], [7.819, 4.533, 17.638], [11.299, 6.519, 17.733], [0.937, 0.538, 17.605], [6.072, 3.558, 18.95], [9.525, 5.54, 19.006], [13.048, 7.576, 18.981], [2.606, 1.591, 18.948], [6.679, 6.593, 20.23], [5.509, 0.565, 20.215], [8.968, 2.582, 20.224], [3.199, 4.577, 20.232], [6.01, 3.683, 21.39], [9.448, 5.668, 21.493], [12.983, 7.695, 21.466], [2.513, 1.697, 21.389]]}, "structure_relaxed_in_r2scan": {"lattice_angstrom": [[9.23, 0.0, 0.0], [4.615, 7.993, 0.0], [2.616, 3.237, 37.703]], "species": ["Ga", "Ga", "Ga", "Ga", "La", "La", "La", "La", "Ga", "Ga", "Ga", "Ga", "Si", "Si", "Si", "Si", "Si", "Si", "Si", "Si", "Si", "C", "C", "C", "C", "C", "C", "C", "C", "C", "Si", "Si", "Si", "Si", "Si", "Si", "Si", "Si", "Si", "C", "C", "C", "C", "C", "C", "C", "C", "C", "Si", "Si", "Si", "Si", "Si", "Si", "Si", "Si", "Si", "C", "C", "C", "C", "C", "C", "C", "C", "C", "Si", "Si", "Si", "Si", "Si", "Si", "Si", "Si", "Si", "C", "C", "C", "C", "C", "C", "C", "C", "C", "Si", "Si", "Si", "Si", "Si", "Si", "Si", "Si", "Si", "C", "C", "C", "C", "C", "C", "C", "C", "C", "Si", "Si", "Si", "Si", "Si", "Si", "Si", "Si", "Si", "C", "C", "C", "C", "C", "C", "C", "C", "C", "Si", "Si", "Si", "Si", "Si", "Si", "Si", "Si", "Si", "C", "C", "C", "C", "C", "C", "C", "C", "C", "Si", "Si", "Si", "Si", "Si", "Si", "Si", "Si", "Si", "C", "C", "C", "C", "C", "C", "C", "C", "C", "Si", "Si", "Si", "Si", "Si", "Si", "Si", "Si", "Si", "C", "C", "C", "C", "C", "C", "C", "C", "C", "Si", "La", "La", "La", "La", "Ga", "Ga", "Ga", "Ga", "Ga", "Ga", "Ga", "Ga", "La", "La", "La", "La", "Ga", "Ga", "Ga", "Ga", "Ga", "Ga", "Ga", "Ga", "La", "La", "La", "La", "Ga", "Ga", "Ga", "Ga"], "cartesian_positions_angstrom": [[6.409, 7.181, -14.991], [8.732, 3.216, -14.902], [5.195, 1.162, -14.86], [12.213, 5.212, -14.837], [2.305, 2.252, -13.711], [9.269, 6.184, -13.704], [7.989, 0.436, -13.616], [5.917, 4.016, -13.598], [5.986, 7.014, -12.706], [3.639, 5.65, -12.486], [8.95, 3.384, -12.363], [4.809, 0.994, -12.356], [6.138, 1.766, -10.42], [10.702, 4.402, -10.429], [4.561, 4.495, -10.425], [12.327, 7.031, -10.424], [9.245, 1.808, -10.411], [7.728, 4.438, -10.412], [9.259, 7.165, -10.417], [3.142, 1.77, -10.417], [6.158, 7.107, -10.369], [6.138, 3.572, -9.859], [7.701, 0.864, -9.856], [10.758, 6.196, -9.797], [3.055, 3.554, -9.798], [7.722, 6.229, -9.799], [1.562, 0.908, -9.799], [4.634, 6.228, -9.696], [9.215, 3.543, -9.666], [4.637, 0.9, -9.664], [6.143, 3.56, -7.906], [7.693, 0.875, -7.905], [10.762, 6.208, -7.883], [3.066, 3.552, -7.885], [7.708, 6.216, -7.882], [1.546, 0.902, -7.882], [4.619, 6.219, -7.844], [9.224, 3.548, -7.82], [4.621, 0.891, -7.823], [7.67, 2.652, -7.267], [10.78, 7.985, -7.253], [4.613, 2.678, -7.253], [6.166, 5.325, -7.259], [9.234, 0.011, -7.259], [12.302, 5.326, -7.254], [7.688, 7.992, -7.25], [9.231, 5.329, -7.236], [1.54, 2.665, -7.236], [0.0, 0.008, -5.355], [1.542, 2.662, -5.344], [3.072, 5.326, -5.353], [3.072, -0.002, -5.351], [4.614, 2.673, -5.352], [6.159, 5.326, -5.355], [6.16, -0.005, -5.352], [7.679, 2.656, -5.356], [9.229, 5.334, -5.344], [7.691, 0.885, -4.723], [9.225, 3.55, -4.731], [10.77, 6.217, -4.72], [1.539, 0.886, -4.72], [3.077, 3.554, -4.72], [4.616, 6.218, -4.734], [4.616, 0.889, -4.733], [6.152, 3.553, -4.724], [7.69, 6.219, -4.72], [7.692, 0.888, -2.831], [9.23, 3.553, -2.831], [10.768, 6.217, -2.831], [1.538, 0.888, -2.831], [3.077, 3.553, -2.831], [4.615, 6.217, -2.831], [4.615, 0.888, -2.831], [6.153, 3.553, -2.831], [7.692, 6.217, -2.831], [6.153, 1.776, -2.204], [7.692, 4.441, -2.204], [9.23, 7.105, -2.204], [9.23, 1.776, -2.204], [10.768, 4.441, -2.204], [12.307, 7.105, -2.204], [3.077, 1.776, -2.204], [4.615, 4.441, -2.204], [6.153, 7.105, -2.204], [6.153, 1.776, -0.317], [7.692, 4.441, -0.317], [9.23, 7.105, -0.317], [9.23, 1.776, -0.317], [10.768, 4.441, -0.317], [12.307, 7.105, -0.317], [3.077, 1.776, -0.317], [4.615, 4.441, -0.317], [6.153, 7.105, -0.317], [0.0, 0.0, 0.307], [1.538, 2.664, 0.307], [3.077, 5.329, 0.307], [3.077, 0.0, 0.307], [4.615, 2.664, 0.307], [6.153, 5.329, 0.307], [6.153, 0.0, 0.307], [7.692, 2.664, 0.307], [9.23, 5.329, 0.307], [0.0, 0.0, 2.2], [1.538, 2.664, 2.2], [3.077, 5.329, 2.2], [3.077, 0.0, 2.2], [4.615, 2.664, 2.2], [6.153, 5.329, 2.2], [6.153, 0.0, 2.2], [7.692, 2.664, 2.2], [9.23, 5.329, 2.2], [6.153, 1.776, 2.831], [7.692, 4.441, 2.831], [9.23, 7.105, 2.831], [9.23, 1.776, 2.831], [10.768, 4.441, 2.831], [12.307, 7.105, 2.831], [3.077, 1.776, 2.831], [4.615, 4.441, 2.831], [6.153, 7.105, 2.831], [6.156, 1.779, 4.724], [7.692, 4.442, 4.716], [9.231, 7.103, 4.723], [9.226, 1.776, 4.726], [10.768, 4.444, 4.724], [12.308, 7.106, 4.73], [3.074, 1.776, 4.724], [4.616, 4.443, 4.723], [6.152, 7.103, 4.726], [7.691, 0.884, 5.361], [9.227, 3.558, 5.335], [10.77, 6.219, 5.358], [1.531, 0.885, 5.344], [3.077, 3.556, 5.34], [4.612, 6.219, 5.36], [4.618, 0.888, 5.336], [6.156, 3.556, 5.336], [7.694, 6.213, 5.339], [3.076, 3.553, 7.225], [4.616, 0.891, 7.222], [6.164, 3.557, 7.223], [1.521, 0.877, 7.234], [7.705, 6.202, 7.236], [9.224, 3.573, 7.232], [10.756, 6.209, 7.265], [7.7, 0.887, 7.27], [4.62, 6.227, 7.268], [1.533, 2.658, 7.806], [3.072, 0.0, 7.808], [4.62, 2.669, 7.815], [6.156, 5.331, 7.837], [7.697, 2.666, 7.835], [6.14, 0.006, 7.885], [9.236, 5.333, 7.888], [3.079, 5.316, 7.883], [0.005, 0.004, 7.944], [10.693, 2.697, 9.662], [7.684, 7.913, 9.663], [4.674, 2.701, 9.693], [6.156, 5.307, 9.748], [7.678, 2.677, 9.748], [10.818, 7.976, 9.782], [12.321, 5.378, 9.781], [9.244, 5.338, 9.87], [13.796, 7.966, 9.925], [6.164, 3.557, 10.315], [9.237, 3.545, 10.355], [7.686, 6.228, 10.356], [3.064, 3.429, 10.383], [4.503, 0.944, 10.382], [1.6, 0.922, 10.434], [10.805, 6.234, 10.47], [4.639, 6.166, 10.482], [7.657, 0.934, 10.482], [3.016, 1.743, 11.432], [8.887, 2.343, 12.517], [6.479, 6.504, 12.52], [5.685, 0.242, 12.642], [3.045, 4.806, 12.642], [6.079, 3.441, 13.815], [2.706, 1.568, 13.847], [9.507, 5.505, 13.964], [13.005, 7.512, 14.033], [7.785, 4.497, 15.235], [0.943, 0.521, 15.223], [4.369, 2.554, 15.255], [11.265, 6.481, 15.361], [4.932, 5.512, 16.485], [8.39, 7.527, 16.473], [7.233, 1.514, 16.474], [10.697, 3.503, 16.465], [4.33, 2.533, 17.693], [7.781, 4.551, 17.702], [11.254, 6.536, 17.785], [0.895, 0.556, 17.681], [6.107, 3.451, 19.022], [9.549, 5.454, 19.063], [13.069, 7.468, 19.053], [2.638, 1.476, 19.029], [6.683, 6.505, 20.309], [5.515, 0.494, 20.277], [8.983, 2.499, 20.3], [3.209, 4.491, 20.282], [6.073, 3.552, 21.458], [9.52, 5.52, 21.513], [13.036, 7.561, 21.512], [2.594, 1.532, 21.454]]}}], "notes_on_the_results": {"notes": ["the search could add or remove atoms at the chemical potentials given, as if from a reservoir, and the interface energy includes what that gained; had the two crystals been their only source, with pure elements left over, the same cells would give 2.35 J/m², or less if those elements reacted in turn"]}, "run_times": ["structure search with the learned potential PET-MAD, 2 runs (166 to 207 atoms): 791 to 975 s each on 16 vCPUs (AMD EPYC, Intel Xeon).", "r²SCAN relaxation in our DFT code, 2 runs (166 to 207 atoms): 151 to 414 s each on 16 vCPUs (AMD EPYC).", "r²SCAN single point in our DFT code (166 atoms): 379 s on 16 vCPUs (AMD EPYC).", "r²SCAN single point in our DFT code (207 atoms): 238 s on 16 vCPUs (AMD EPYC)."]}